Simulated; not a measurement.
{"formula": "MgIrGe", "space_group": "Pnma", "property": "orbital make-up of the electronic states", "method": {"name": "r²SCAN, with Löwdin's projections of the states", "program": "our DFT code", "known_error": "In our tests on 61 crystals, our DFT code and VASP agreed within 0.05 eV on a centre and 1 point on a share nine times in ten, but another choice of orbitals often changes a share by 10 to 60% of itself, and typically moves a centre by 0.1 eV, or by 0.3 for an early metal's d and 0.7 for a metal's p."}, "notes": ["Our DFT code projects the states on free atoms' orbitals, made orthogonal by Löwdin's method, and our own script averages over energy, so counts and shares are approximate.", "A shell's centre is the mean energy of the middle 80% of its filled states, over all its element's atoms, and its marks are the means around their 10% and 90% points. Its count includes its share of the bonds, so a formally empty shell has one too.", "Energies are from the Fermi level, and states are counted down to −12 eV, or −17 for Ge 4s and Ge 4p. A shell may have gaps between its marks, so its centre is a mean and needn't be a level. Weight in a distant band can pull a mark far out, and the centre too.", "Densities of states are of both spins, and are converged to about 5%, except beside narrow peaks and in dips. Those at the Fermi level are averaged over about 0.1 eV, so beside a steep edge they take in its tail.", "The rest of the states lies in shells that aren't named, such as most elements' outer s, or in no orbital, as between the atoms. Most metals' empty p shells aren't projected on, so their neighbours' counts and shares take in part of that weight.", "These states are calculated without spin–orbit coupling, which would split Ir 5d."], "values": {"filled_shells": {"Ir 5d": {"electrons_per_atom": 8.3, "centre_eV": -3.09, "lower_mark_eV": -5.4, "upper_mark_eV": -1.3}, "Ge 4s": {"electrons_per_atom": 1.5, "centre_eV": -9.65, "lower_mark_eV": -11.1, "upper_mark_eV": -3.7}, "Ge 4p": {"electrons_per_atom": 3.3, "centre_eV": -4.2, "lower_mark_eV": -6.3, "upper_mark_eV": -1.0}}, "states_at_the_fermi_level_per_eV_per_atom": 0.36, "mean_states_per_eV_per_atom_in_ranges_from_the_fermi_level": {"−1.5 to 0 eV": 0.41, "−0.3 to 0 eV": 0.39, "0 to 0.3 eV": 0.34, "0 to 1.5 eV": 0.23}, "shares_at_the_fermi_level_percent": {"Ir 5d": 43, "Ge 4p": 36, "Ge 4s": 4, "the rest": 16}, "states_at_the_fermi_level_per_eV_per_atom_of_its_element": {"Ir 5d": 0.46, "Ge 4s": 0.043, "Ge 4p": 0.39}}, "structure": {"cell": {"a": 6.629, "b": 4.115, "c": 7.181}, "sites": [["Mg", "4c", 0.0156, 0.25, 0.1685], ["Ir", "4c", 0.1594, 0.25, 0.541], ["Ge", "4c", 0.2922, 0.25, 0.8631]], "relaxed_in": "r²SCAN", "starting_structure": "a calculated one, made by putting other elements into a structure from the Materials Project or the Crystallography Open Database and relaxing it with the learned potential PET-OMat"}, "ground_state": {"method": "r²SCAN", "program": "our DFT code", "energy_above_hull_meV_per_atom": 0, "magnetic_order": "none"}, "notes_on_the_results": {"notes": ["Within 1.5 eV of the Fermi level the density of states, per eV and atom and averaged over about 0.1 eV, is highest (0.70) at the lower end of that range. Within 1.5 eV of the Fermi level it is lowest (0.11) at +1.15 eV."]}, "run_times": {"this_property": ["Our DFT code, r²SCAN single point with density of states (12 atoms, 270 k-points, 1,440-point k-mesh for the density of states): 28 s on 16 vCPUs (AMD EPYC)."]}}